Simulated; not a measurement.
{"formula": "Sr6YRh(BO3)6", "space_group": "R-3", "property": "Seebeck coefficient against doping and temperature", "of": {"carriers": "holes"}, "method": {"name": "Boltzmann equation at a constant relaxation time, on r²SCAN's bands with spin–orbit coupling", "program": "The DFT code and BoltzTraP2 26.3.1", "known_error": "In our only tests with gaps over 1 eV in r²SCAN, on three oxides and TiCoSb, whose gaps reach 2.2 eV, it fell short of all 14 measured coefficients, typically by a third."}, "notes": ["BoltzTraP2 interpolated the bands from 19 k-points that symmetry leaves distinct, and misses further points near the edges by about 1 meV.", "Each mass is that of one parabolic band with as many holes and the same conductivity or Seebeck coefficient.", "The values without an axis are for grains of all orientations side by side.", "While one sign of carrier conducts, the coefficient depends on how the relaxation time changes with energy, and not on its length. The second set of values has scattering in proportion to the density of states, which in doped crystals missed measurements by more, nearly always falling short, and sometimes had the wrong sign.", "The highest power factor is sought among the dopings of 10¹⁷ to 10²¹ per cm³ that give the coefficient the carriers' own sign, and leave the Fermi level within 0.5 eV of the gap.", "Doping only moves the Fermi level in the static crystal's bands, which is crude at 10²¹ per cm³. Phonon drag and polarons are left out, and whether the crystal can be so doped or so heated isn't calculated.", "The remaining notes are on the crystal's structure and ground state.", "In our tests on compounds of Rh, Ir, Pd, Pt or Au with oxygen or a halogen, the gap in r²SCAN was typically 30 to 50% narrower than HSE06's, which may itself be too wide."], "caution": "Some of these results are doubtful; see the notes after them.", "values": {"net_doping_per_cm3": [1e+18, 1e+19, 1e+20, 1e+21], "seebeck_coefficient_microvolt_per_K": {"300 K": [741, 543, 343, 131], "600 K": [760, 561, 362, 155], "900 K": [776, 577, 378, 174]}, "seebeck_coefficient_with_scattering_by_density_of_states_microvolt_per_K": {"300 K": [749, 550, 351, 143], "600 K": [769, 571, 372, 166], "900 K": [784, 585, 386, 182]}, "seebeck_coefficient_by_axis_microvolt_per_K": {"a": {"300 K": [743, 544, 345, 133], "600 K": [762, 563, 364, 157], "900 K": [777, 578, 380, 175]}, "c": {"300 K": [736, 538, 338, 124], "600 K": [754, 556, 356, 148], "900 K": [771, 573, 374, 170]}}, "conductivity_over_relaxation_time_1e18_per_ohm_m_s": {"300 K": [0.00099, 0.0099, 0.097, 0.83], "600 K": [0.00057, 0.0057, 0.056, 0.48], "900 K": [0.0004, 0.004, 0.039, 0.35]}, "conductivity_over_relaxation_time_by_axis_1e18_per_ohm_m_s": {"a": {"300 K": [0.0011, 0.011, 0.11, 0.93], "600 K": [0.00064, 0.0064, 0.063, 0.55], "900 K": [0.00045, 0.0045, 0.045, 0.4]}, "c": {"300 K": [0.00076, 0.0076, 0.075, 0.63], "600 K": [0.00042, 0.0042, 0.041, 0.35], "900 K": [0.00029, 0.0029, 0.028, 0.25]}}, "fermi_level_below_the_valence_band_top_eV": {"300 K": [-0.19, -0.13, -0.07, -0.01], "600 K": [-0.41, -0.29, -0.17, -0.05], "900 K": [-0.64, -0.46, -0.28, -0.09]}, "conductivity_mass_in_electron_masses": {"300 K": [29, 29, 29, 34], "600 K": [50, 50, 50, 58], "900 K": [71, 71, 72, 82]}, "seebeck_mass_in_electron_masses": {"300 K": [6.8, 6.8, 6.7, 5.0], "600 K": [3.9, 3.9, 3.9, 3.2], "900 K": [3.0, 3.0, 2.9, 2.5]}, "highest_power_factor_over_relaxation_time_1e10_W_per_m_K2_s": {"300 K": 1.8, "600 K": 1.3, "900 K": 1.1}, "doping_at_that_power_factor_per_cm3": {"300 K": 5e+20, "600 K": 6e+20, "900 K": 7e+20}, "seebeck_coefficient_at_that_power_factor_microvolt_per_K": {"300 K": 202, "600 K": 205, "900 K": 202}, "gap_of_these_bands_eV": 2.73}, "structure": {"cell": {"a": 12.231, "c": 9.116}, "sites": [["Sr", "18f", 0.0427, 0.4708, 0.3034], ["Y", "3a", 0, 0, 0], ["Rh", "3b", 0, 0, 0.5], ["B", "18f", 0.0562, 0.1928, 0.2408], ["O", "18f", 0.0071, 0.2631, 0.1873], ["O", "18f", 0.0322, 0.8726, 0.1534], ["O", "18f", 0.0419, 0.1631, 0.3895]], "relaxed_in": "r²SCAN", "starting_structure": "a calculated one from the Materials Cloud three-dimensional crystals database, as copied in the data set Massive Atomic Diversity"}, "ground_state": {"method": "r²SCAN", "program": "dft", "energy_above_hull_meV_per_atom": 0, "magnetic_order": "none"}, "notes_on_the_results": {"notes": ["The holes are so heavy that they may hop rather than move in bands, which the calculation assumes.", "The bands have a gap of 2.73 eV, against a gap of 2.80 eV without spin–orbit coupling.", "Within 0.3 eV of their top, the valence bands have maxima at Γ (one valley) and at Γ (one valley, 0.14 eV lower)."]}, "run_times": {"this_property": ["r²SCAN+SOC single point with band energies, 2 runs (32 atoms, 3×3×3 k-mesh): 25 s (bands at 19 k-points) and 26 s (bands at 24 k-points) on 16 vCPUs (AMD EPYC).", "BoltzTraP2, band interpolation and Boltzmann transport (32 atoms, 8 bands, 19 irreducible k-points): 3 s on 4 vCPUs (AMD EPYC).", "BoltzTraP2, band interpolation and search for valleys (32 atoms, 8 bands, 19 irreducible k-points): 2 s on 4 vCPUs (AMD EPYC).", "Together these used 14 vCPU-minutes."]}}